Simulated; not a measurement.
{"step": "Ru(C6H6)(chd)* → Ru(C6H6)* + chd*", "covered_by": "H*, 12 in the cell, or 7.5 a nm²", "abbreviations": {"chd": "1,3-cyclohexadiene, C6H8", "C6H6": "benzene, C6H6"}, "face": "Ru(0001)", "about": "Part of a network of reactions for the thermal atomic layer deposition of Ru on itself. The slab was cut from the crystal at rev-vdW-DF2's lattice (a = 2.711, c = 4.276 Å), and is 6.4 Å thick, with its lowest 50% of atoms held. In rev-vdW-DF2's tests of this slab with Cl, CO and an adatom, a finer k-mesh than the energies' moved an energy of adsorption by up to 0.01 eV (0.5%), a wider cell (where the site was the same) by 0.01 eV (0.6%), and more held layers by 0.07 eV (3.3%), where the percentages are of those energies' mean size.", "method": "Plane-wave PAW DFT in our DFT code. rev-vdW-DF2 made the structures and vibrations, from starts that learned potentials proposed, and r²SCAN+rVV10, optB88-vdW and RPBE are single points on those structures. optB88-vdW is close kin to rev-vdW-DF2, so their agreement shows little. RPBE has no dispersion, so it binds large fragments too weakly, to the slab and to each other. A star marks what is adsorbed. Energies are electronic, with no zero-point energy unless they say so. PET-MAD ran with D3 dispersion. The slab is Ru100, with its lowest 50 atoms held, in a cell of 1.59 nm² by 27.5 Å, with a dipole correction. Its k-mesh is 2×2 shifted for structures and 3×3 shifted for energies, which are extrapolated from a Gaussian smearing of 0.2 eV. Each energy had a search for lower electronic states. rev-vdW-DF2's also tested for a magnet, and the other methods have spin only where it found one. In a bond or a structure the slab's atoms are marked (s) and the layer's (l), and z is from the slab's highest atom under the layer alone. Atoms count as bonded within 1.22 times the sum of their covalent radii plus 0.1 Å, and hollows of different stacking aren't told apart. Wavenumbers are with the slab held still, so by the reduced mass the stretch of a bond to one of its atoms is too low, by up to about half where that atom is much the lighter. The layer is held still too, so the stretch of a heavy atom's bond to one of its light atoms can be several times too low. The layer's copies are spectators, and whatever the equation names is added to them. Every structure has that same count, which stay whole on the slab but are arranged anew, and its energy is taken against the layer alone, as its own search arranged it, which needn't be the lowest way. What is added can squeeze the spectators into the rest of a small cell, which can cost more than on a wide face at this coverage. Only a metal atom that is added, bare or in a complex, may bond to spectators, and not if one of its ligands is their like. Any other bond to one counts as another species, and so as another step. Whether such a layer would form, or last at a process's temperature, isn't tested here. Each reactant and product is at its lowest found, in a cell of its own with the whole layer. But Ru(C6H6)(chd)* was sought by landing the free molecule, so a lower form may lie behind a barrier. A path may pass through such a form, and the values still count from the given one.", "the_layer_alone_in_rev-vdW-DF2": {"copies_by_their_bonds": {"H to 3 Ru": 12}}, "search": "The learned potential PET-MAD began 64 scans, tried tops in 48 further arrangements of the spectators, and refined the lowest. DFT tried 2 of its lowest paths, and a lower one may exist. Moves between sites, of the spectators too, are taken to be faster than the step.", "known_errors": ["Against 15 barriers of small molecules on Ru, Rh, Ir and NiAl, derived from measurements (three are those of functionals that match molecular beams, one of them RPBE), the mean absolute error was 0.41 eV (46% of the mean size) in rev-vdW-DF2, 0.50 (55%) in r²SCAN+rVV10, 0.35 (39%) in optB88-vdW and 0.16 (18%) in RPBE. On average rev-vdW-DF2 put the 7 from the gas 0.56 eV (77%) too low, the 5 splittings on the surface 0.29 eV (31%) too low and the 3 recombinations 0.28 eV (22%) too high. In rev-vdW-DF2, 29 differences between them of over 0.2 eV (0.87 on average) were 58% off, and 86% had the right sign. So rev-vdW-DF2 missed our pass mark (0.2 eV and 25%, with differences under 50% off and 85% right in sign). RPBE met it. Trends between faces are barely tested. No measured case had a halogen, a precursor or a large ligand, or was on Mo or a silicide.", "In all 26 whole reactions that were checked against tabulated enthalpies (of metal halides, carbonyls and RuO₄), all four methods put the way from the gaseous precursor to the film too far uphill, by a mean 1.6 to 1.9 eV a molecule (47% to 57% of the mean size). Their spread doesn't show this error, and how it's shared among the steps is unknown.", "That check is of clean faces. Among spectators only two values were checked, water's binding among O on Ru and CO's barrier to burning among O on Rh (with 0.44 of a layer, against the measured 0.5), and the mean absolute error was 0.18 eV (20% of the mean size) in rev-vdW-DF2, 0.33 (37%) in r²SCAN+rVV10, 0.18 (21%) in optB88-vdW and 0.27 (30%) in RPBE. These are too few for a pass.", "A lower arrangement may exist. A fragment that is no step's reactant has seldom had such a start.", "Of 161 random states and tops on covered faces, a search twice as long from another seed found one lower by over 0.1 eV for 29 (18%), by 1.12 eV at most, and only a higher one for 25. It found one for 1 of the 2 that had none.", "In 14 random cases with no spin in the narrower cells, VASP's r²SCAN+rVV10 gave the saddles' heights over their two ends within 0.008 eV of this program's on average (1.0% of their mean size), and 0.04 eV at worst."], "outcome": "On the lowest proposed path DFT couldn't converge this step's saddle, so the barrier is only an estimate, which may be too high or too low. The top is no stationary point: DFT relaxed it with its reacting coordinates held where PET-MAD's path was highest, and with springs on any other bond within the adsorbate that was about to part. Its distances from the slab were held too, as a first relaxation slid away from that point or was otherwise unsound. ", "in_rev-vdW-DF2": {"apart": {"Ru(C6H6)(chd)*": "C to 1 Ru (×4)"}, "at_the_top": {"bonds_to_the_slab_Å": {"C16–Ru(s)": [2.35], "C22–Ru(s)": [2.19], "C26–Ru(s)": [2.35]}, "own_bonds_Å": {"C2–C4": 1.45, "C4–C6": 1.35, "C6–C8": 1.5, "C8–C11": 1.52, "Ru1–H12": 2.0, "C11–H12": 1.16, "C2–C14": 1.36, "C11–C14": 1.49, "Ru1–C16": 2.15, "Ru1–C18": 2.13, "C16–C18": 1.46, "Ru1–C20": 2.18, "C18–C20": 1.44, "C20–C22": 1.49, "Ru1–C24": 2.1, "C22–C24": 1.48, "Ru1–C26": 2.14, "C16–C26": 1.49, "C24–C26": 1.46}, "bader_charge_e": 0.03, "bader_charges_e": {"Ru1": 0.44, "C2": -0.04, "C4": -0.03, "C6": -0.06, "C8": 0.05, "C11": 0.03, "C14": -0.04, "C16": -0.17, "C18": -0.13, "C20": -0.1, "C22": -0.1, "C24": -0.1, "C26": -0.18}, "work_function_eV": {"the_layer_alone": 5.31, "with_it": 3.82}, "wavenumbers_cm-1": "5i 16 32 48 53 69 85 100 119 121 159 166 285 301 316 339 341 380 409 446 482 520 534 546 558 653 725 761 779 790 814 849 857 867 888 899 914 923 925 936 960 964 966 967 995 1043 1049 1067 1095 1097 1132 1161 1209 1235 1264 1274 1310 1312 1340 1351 1354 1374 1390 1401 1415 1524 1610 2298 2849 2962 2990 3008 3015 3020 3040 3043 3055 3057 3063 3077 3084", "to_the_nearest_spectators_Å": ["H25–H(l) 2.50", "H23–H(l) 2.65", "H5–H(l) 2.93"]}}, "notes": ["The clean face's top is no saddle.", "The two faces' tops are bound in unlike ways, so their difference includes a change of path.", "In RPBE the reactant lies above the free molecule at this structure, so barriers and rates from that state mean little there."], "run_times": ["a search for a fragment's layers with the learned potential PET-MAD (138 atoms): 2,236 s on 16 vCPUs (AMD EPYC).", "anneals by molecular dynamics, and relaxations with a learned potential, and not DFT (112 atoms): 96 s on one shared H100.", "relaxations with a learned potential, and not DFT (112 atoms): 1 s on one shared H100.", "rev-vdW-DF2 relaxation of a slab in our DFT code, 4 runs (112 atoms): 59 to 76 s each on 16 vCPUs (AMD EPYC).", "rev-vdW-DF2 single point on a slab in our DFT code, with a search for lower electronic states, 4 runs (112 to 139 atoms): 43 to 1,794 s each on 16 vCPUs (AMD EPYC).", "a search for a fragment's poses with the learned potential PET-MAD (127 atoms): 364 s on 16 vCPUs (AMD EPYC).", "a search for a step's saddles with the learned potential PET-MAD, 2 runs (127 to 139 atoms): 5,656 to 8,146 s each on 16 vCPUs (AMD EPYC).", "a search for a fragment's poses among spectators with the learned potential PET-MAD (139 atoms): 275 s on 16 vCPUs (AMD EPYC).", "rev-vdW-DF2 search for a saddle and its ends in our DFT code, with the learned potential PET-MAD choosing the steps (139 atoms): 5,723 s on 16 vCPUs (AMD EPYC).", "r²SCAN+rVV10 single point on a slab in our DFT code, with a search for lower electronic states, 2 runs (112 to 139 atoms): 320 to 720 s each on 16 vCPUs (AMD EPYC).", "optB88-vdW single point on a slab in our DFT code, with a search for lower electronic states, 2 runs (112 to 139 atoms): 93 to 212 s each on 16 vCPUs (AMD EPYC).", "RPBE single point on a slab in our DFT code, with a search for lower electronic states, 2 runs (112 to 139 atoms): 63 to 159 s each on 16 vCPUs (AMD EPYC).", "rev-vdW-DF2 relaxation of a held top in our DFT code, with the learned potential PET-MAD choosing the steps (139 atoms): 211 s on 16 vCPUs (AMD EPYC).", "rev-vdW-DF2 force constants of an adsorbate by finite differences in our DFT code, 5 runs (139 atoms): 1,751 to 2,217 s each on 16 vCPUs (AMD EPYC)."]}